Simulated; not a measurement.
{"material": "amorphous Si₇₀C₁₇B₁₃ at 2.531 g/cm³", "nominal_atomic_percent": {"B": 13.0, "C": 17.0, "Si": 70.0}, "how_its_cells_were_made": "Learned potentials (NEPs) cooled 6 melts of about 100 atoms (starting temperature 3000 to 3400 K) at 6.6 to 450 K/ps, at the stated density. Of several coolings of each, the amorphous one of lowest energy was annealed by the learned potential PET-MAD. The amorphous ones were 4 from NEP89 and 2 from the NEP fitted to PBEsol. VASP, in r²SCAN+rVV10 without spin, then relaxed each glass's atoms at 0 K. Springs hindered gas molecules from forming while it was hot. The density is an input. So fast a quench leaves far more dangling bonds than a real film has, and the composition may really crystallise or unmix.", "cell": "Number 1 of 6. One cell's values scatter about the glass's.", "atoms_in_the_cell": {"B": 12, "C": 17, "Si": 68}, "structure": {"method": "A learned potential's quench, last relaxed in r²SCAN+rVV10 by our DFT code.", "cubic_cell_side_angstrom": 11.376, "positions_angstrom": {"B": [[8.31, 1.46, 2.27], [7.71, 5.4, 4.78], [5.51, 9.75, 4.36], [9.49, 5.67, 0.43], [6.66, 7.23, 8.94], [5.1, 7.56, 9.53], [5.03, 10.6, 10.37], [9.89, 11.05, 4.56], [0.14, 11.27, 4.18], [7.78, 4.03, 1.93], [4.48, 2.14, 0.18], [7.5, 7.29, 7.53]], "C": [[6.26, 3.75, 2.1], [7.75, 8.41, 1.71], [4.79, 1.32, 1.5], [7.86, 8.61, 6.75], [8.05, 5.39, 1.15], [4.81, 2.26, 4.58], [8.69, 10.03, 4.23], [6.49, 7.37, 10.45], [8.52, 6.71, 4.12], [6.11, 8.3, 4.47], [5.29, 6.71, 1.8], [7.03, 0.8, 2.84], [5.04, 9.87, 2.8], [6.05, 5.34, 4.61], [5.91, 10.81, 5.46], [6.38, 10.51, 11.36], [8.78, 2.93, 2.46]], "Si": [[6.22, 4.15, 7.54], [9.43, 0.11, 1.11], [10.72, 4.05, 0.14], [3.15, 3.7, 0.66], [7.46, 0.06, 4.5], [1.39, 6.66, 9.51], [11.01, 7.65, 6.56], [11.19, 10.35, 10.63], [11.04, 8.39, 2.78], [4.94, 9.41, 8.65], [1.54, 11.05, 0.87], [2.77, 0.42, 6.77], [9.05, 9.61, 2.43], [10.66, 3.05, 2.21], [2.83, 9.58, 7.59], [9.04, 1.46, 5.42], [10.14, 6.82, 10.24], [6.37, 6.03, 0.36], [7.51, 2.51, 10.13], [7.76, 0.29, 8.41], [11.16, 3.85, 7.9], [1.93, 3.66, 8.84], [10.38, 6.79, 4.44], [8.09, 5.47, 6.87], [9.82, 0.28, 7.34], [9.38, 9.0, 9.91], [11.29, 0.81, 9.17], [2.81, 6.7, 4.69], [3.0, 2.28, 3.87], [5.73, 2.15, 2.91], [10.2, 5.93, 7.96], [1.77, 8.38, 5.88], [8.84, 3.64, 4.33], [9.5, 9.26, 7.48], [3.31, 9.85, 11.15], [5.2, 6.88, 5.27], [5.83, 11.17, 1.69], [1.28, 1.22, 5.13], [3.49, 7.26, 1.43], [11.03, 4.52, 4.06], [6.59, 10.01, 7.09], [6.04, 8.24, 2.6], [0.72, 3.41, 5.77], [4.94, 0.95, 5.95], [5.8, 3.75, 0.24], [4.35, 1.08, 9.87], [7.77, 0.29, 10.79], [5.06, 3.96, 5.49], [3.13, 4.36, 2.87], [1.45, 4.66, 10.82], [5.07, 6.25, 7.8], [2.92, 1.45, 1.52], [2.26, 1.4, 8.79], [7.36, 8.86, 11.27], [2.76, 4.68, 5.82], [1.33, 9.66, 3.87], [1.74, 6.16, 2.57], [5.87, 1.89, 8.17], [11.18, 6.78, 1.16], [9.96, 2.75, 9.67], [3.37, 7.45, 10.51], [11.33, 0.76, 2.36], [3.22, 9.48, 2.36], [5.33, 5.17, 2.91], [8.58, 6.8, 2.21], [7.94, 8.38, 4.9], [2.84, 5.58, 7.94], [1.6, 9.09, 9.59]]}}, "density": {"method": "It's an input.", "g_per_cm3": 2.53}, "pressure": {"method": "The static pressure at that density, in r²SCAN+rVV10 by our DFT code.", "known_error": "It was within 1.5 GPa of VASP's in 19 films. It depends on the quench, and isn't a prediction of a deposited film's stress.", "gpa": -0.7}, "thermal_conductivity": {"method": "Calculated by the harmonic theory of Allen and Feldman, in r²SCAN+rVV10 without spin, by our plane-wave PAW DFT code. That relaxed the cell's atoms again at its volume, to 0.003 eV/Å, and found its force constants by perturbation theory, at 500 eV and the k-point (¼, ¼, ¼). They were interpolated to 4×4×4 wavevectors. The long-ranged forces of the Born charges are left out in this cell, where the filled and empty levels at that k-point, which may be a defect's, lie within 0.5 eV, and the levels there are smeared by 0.05 eV. A mode's diffusivity sums its couplings to the others by the heat flux, and we gave that sum's delta function a Gaussian's standard deviation of 1.3 meV, which is four spacings of the lower half of the modes. The modes have Bose–Einstein statistics, and the structure is frozen at every temperature. Anharmonicity, the long free paths of sound waves, any electrons' heat and a film's interfaces are left out.", "known_error": "It failed its check, and can read far too low. For 17 films of silicon nitride, silicon and carbon at room temperature, it gave a median 0.7 of the measured value, and 0.4 to 1.0 for eight in ten. It told them apart no better than one constant does. Hydrogenated silicon came out at a third of the measured value, and a bulk diamond-like carbon at under a tenth. Three carbon films read 0.8 to 1.5 at room temperature, and 0.4 to 0.9 at 100 K.", "cautions": ["Some of these results are doubtful; see the notes after them."], "at_300_k_w_per_m_k": 0.802, "along_x_y_and_z_at_300_k_w_per_m_k": [0.703, 0.907, 0.796], "by_temperature_w_per_m_k": {"100 K": 0.418, "150 K": 0.588, "200 K": 0.694, "250 K": 0.76, "300 K": 0.802, "400 K": 0.851, "500 K": 0.876, "600 K": 0.89}, "notes_on_the_results": {"cautions": ["In this cell, halving or doubling the Gaussian changes the value at 100 K by 15%."]}}, "run_times": ["r²SCAN+rVV10 relaxation, perturbation theory and Allen–Feldman sums in our DFT code (97 atoms): 480 s on 16 vCPUs (AMD EPYC)."]}